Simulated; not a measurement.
{"formula": "BaThS3", "space_group": "Pnma", "property": "Bader charges", "method": {"name": "r²SCAN+rVV10, with Bader's analysis of the density", "program": "our DFT code", "known_error": "In our tests on over 100 crystals, our DFT code's and VASP's mean charges of an element differed by 0.01 e in the median, and by about 0.3 e at most, in perchlorates, where our DFT code's match a calculation with all the electrons."}, "notes": ["A Bader charge is not an oxidation state: in a salt it's usually smaller, and in an alloy it also counts how the atoms share the space.", "Our own script averages the atoms' charges, and gives any maximum of the density on a bond between two like atoms of a non-metal or metalloid to those atoms.", "The values leave out spin–orbit coupling.", "The remaining notes are on the crystal's structure and ground state.", "The gap in r²SCAN+rVV10 is typically 20 to 30% too narrow, by our tests."], "structure": {"cell": {"a": 7.66, "b": 4.325, "c": 16.379}, "sites": [["Ba", "4c", 0.1372, 0.25, 0.2021], ["Th", "4c", 0.2629, 0.25, 0.9561], ["S", "4c", 0.0143, 0.25, 0.4074], ["S", "4c", 0.1639, 0.25, 0.7961], ["S", "4c", 0.3704, 0.25, 0.549]], "relaxed_in": "r²SCAN+rVV10", "starting_structure": "a calculated one from the Alexandria database"}, "values": {"mean_charges_e": {"Ba": 1.48, "Th": 2.37, "S": -1.28}, "mean_basin_volumes_Å3": {"Ba": 25.7, "Th": 20.8, "S": 29.7}}, "ground_state": {"method": "r²SCAN+rVV10", "program": "our DFT code", "energy_above_hull_meV_per_atom": 25, "magnetic_order": "none"}, "run_times": {"this_property": ["Our DFT code, r²SCAN+rVV10 single point with Bader charges (20 atoms, 80 k-points): 16 s on 16 vCPUs (Intel Xeon)."]}}